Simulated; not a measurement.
{"formula": "K2Au(HF2)F4", "space_group": "P-1", "property": "effective masses", "method": {"name": "r²SCAN without spin–orbit coupling or phonons, as the bare bands' conductivity masses, averaged over each edge's carriers at 300 K", "program": "The DFT code and BoltzTraP2 26.3.1"}, "notes": ["A carrier's mass is the harmonic mean over directions.", "The distance to the next band is the least at one k-point, among the states within 0.1 eV of the edge.", "A density-of-states mass gives the effective density of states at 300 K, and can lie under the conductivity mass where a band isn't parabolic.", "Spin–orbit coupling on its heavy atoms can change the masses markedly.", "Values are capped at 50 mₑ. A heavier mass is only rough, and the interpolation's noise can make it far too light.", "Coordinates of k are in the reciprocal axes of the conventional cell.", "The remaining notes are on the crystal's structure and ground state.", "In our tests on compounds of Rh, Ir, Pd, Pt or Au with oxygen or a halogen, the gap in r²SCAN was typically 30 to 50% narrower than HSE06's, which may itself be too wide.", "With spin–orbit coupling a gap in r²SCAN is usually too narrow, so it needn't be nearer the real one than the gap without."], "caution": "Some of these results are doubtful; see the notes after them.", "structure": {"cell": {"a": 4.952, "b": 6.135, "c": 6.497, "alpha": 103.46, "beta": 104.77, "gamma": 109.96}, "sites": [["K", "2i", 0.444, 0.2865, 0.6786], ["Au", "1a", 0, 0, 0], ["H", "1g", 0, 0.5, 0.5], ["F", "2i", 0.1097, 0.41, 0.3943], ["F", "2i", 0.134, 0.9088, 0.262], ["F", "2i", 0.4152, 0.2405, 0.0731]], "relaxed_in": "r²SCAN", "starting_structure": "a calculated one from the Alexandria database"}, "values": {"electron_mass_mₑ": "over 50", "electron_masses_by_direction_mₑ": {"at 16° from [101]": 35, "at 11° from b": "over 50", "at 18° from [10−1]": "over 50"}, "electron_density_of_states_mass_mₑ": 28, "effective_density_of_conduction_states_at_300_K_per_cm3": 3.8e+21, "conduction_bottom_at": "near k = (−0.28, 0.47, 0.28)", "distance_to_the_next_conduction_band_eV": 2.87, "hole_mass_mₑ": 7.1, "hole_masses_by_direction_mₑ": {"at 5° from [011]": 2.7, "at 6° from the normal to the bc plane": 18, "at 5° from [01−1]": "over 50"}, "hole_density_of_states_mass_mₑ": 13, "effective_density_of_valence_states_at_300_K_per_cm3": 1.1e+21, "valence_top_at": "zone-boundary point k = (0.5, 0, −0.5)", "distance_to_the_next_valence_band_eV": 0.03}, "ground_state": {"method": "r²SCAN", "program": "dft", "energy_above_hull_meV_per_atom": 39, "magnetic_order": "none"}, "notes_on_the_results": {"notes": ["Electrons, whose edge lies at a point near k = (−0.28, 0.47, 0.28): 34.6 mₑ at 16° from [101], 62 at 11° from b and 930 at 18° from [10−1], with a harmonic mean of 65. Their density-of-states mass, with all bands and valleys, is 28.2 mₑ. At the edge's own wavevector, the next band lies 4.36 eV higher. Among the states within 0.1 eV of the edge, that vertical distance falls to about 2.87 eV.", "Holes, whose edge lies at the zone-boundary point k = (0.5, 0, −0.5): 2.73 mₑ at 5° from [011], 17.8 at 6° from the normal to the bc plane and 370 at 5° from [01−1], with a harmonic mean of 7.05. Their density-of-states mass, with all bands and valleys, is 12.7 mₑ. At the edge's own wavevector, the next band lies 0.13 eV lower. Among the states within 0.1 eV of the edge, that vertical distance falls to about 0.03 eV."], "on_the_method": {"known_error": "We have no test on bands as narrow as its electrons' and holes', whose masses depend strongly on the functional, and whose real carriers often hop as small polarons."}}, "run_times": {"this_property": ["r²SCAN single point with band energies, 4 runs (10 atoms, 60 k-points): from 5 s to 19 s (both of those: bands at 320 k-points) on 16 vCPUs, summing to 46 s.", "r²SCAN single point with band energies (10 atoms, 60 k-points, bands at 1 k-point): 11 s on 4 vCPUs (Intel Xeon).", "BoltzTraP2, band interpolation and Boltzmann transport (10 atoms, 6 bands, 448 irreducible k-points): 5 s on 4 vCPUs (AMD EPYC).", "Together these used 13 vCPU-minutes."]}}